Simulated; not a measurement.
{"formula": "MgNiSb", "space_group": "F-43m", "property": "plasma frequency and Fermi velocity", "method": {"name": "r²SCAN", "program": "The DFT code and BoltzTraP2 26.3.1", "known_error": "In our tests on 28 metals, its plasma frequencies missed the measured ones by 13% in the median and were mostly too high, most of all in the magnets Fe and FeSn, at 1.7 and 2.6 times the measured."}, "notes": ["BoltzTraP2 interpolated the bands from 145 irreducible k-points. The sums over the Fermi surface are at 300 K, without spin–orbit coupling. The plasma frequency is Drude's, unscreened. All electrons are taken to have one mean free path λ, which isn't calculated. Correlations that make electrons heavier are left out."], "structure": {"cell": {"a": 6.033}, "sites": [["Mg", "4a", 0, 0, 0], ["Ni", "4c", 0.25, 0.25, 0.25], ["Sb", "4b", 0.5, 0.5, 0.5]], "relaxed_in": "r²SCAN", "starting_structure": "a calculated one from the Materials Project"}, "values": {"plasma_frequency_eV": 5.92, "rms_fermi_velocity_1e5_m_per_s": 7.22, "resistivity_times_mean_free_path_1e-16_ohm_m2": 10.4}, "ground_state": {"method": "r²SCAN", "program": "dft", "energy_above_hull_meV_per_atom": 0, "magnetic_order": "none"}, "run_times": {"this_property": ["r²SCAN single point with band energies, 3 runs (3 atoms, 9×9×9 k-mesh): from 6 s (bands at 56 k-points) to 10 s (bands at 320 k-points) on 4 vCPUs (Intel Xeon), summing to 25 s.", "BoltzTraP2, band interpolation and Boltzmann transport, 2 runs (3 atoms, 3 bands): 6 s (56 irreducible k-points) and 7 s (145 irreducible k-points) on 4 vCPUs (AMD EPYC).", "Together these used 2.5 vCPU-minutes."]}}